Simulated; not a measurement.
{"formula": "Li4TmY3Se8", "space_group": "R-3m", "property": "relaxed structure and formation energy", "method": {"name": "r²SCAN", "program": "our DFT code", "known_error": "On compounds of trivalent lanthanides with 4f in the core in our tests, it missed measured volumes by 1.5% and five formation enthalpies by 0.1 eV per atom on average. Its competing phases and elements may have used any of our builds. Put on one zero, their energies agreed within 0.13 meV per atom in nine of ten, but about one magnetic run in fifty ended in another state."}, "notes": ["A learned potential took the relaxation's first steps, and DFT finished it. No distortion of lower symmetry was looked for, except any that an order of spins or orbitals brings, so the crystal may be unstable against one.", "The hull is built from a list of measured and predicted phases of these elements, in the same method. Most of those were relaxed by a learned potential and then loosely by DFT, which in a few left the potential's cell as it was.", "A label such as Li1 counts that element's sites, in the structure's order.", "The formation energy is relative to bcc Li, hcp Tm (taken without spin, though weak 5d moments would lower that metal by about 25 meV per atom in r²SCAN with 4f frozen), hcp Y (ferromagnetic in r²SCAN, unlike the real metal; the moments lower that metal by about 40 meV per Y atom) and trigonal Se.", "Our list of phases has no other structure of this formula, so none was compared.", "Tm is calculated as trivalent, with its 4f electrons held in the core, so their moment and levels are left out. Its PAW file is pslibrary's, regenerated with an added f projector that was set by agreement with VASP.", "Holding 4f in the core leaves false steps in formation energy from one lanthanide to the next. The energy above the hull mostly cancels these steps. A frozen 4f shell overstates the lanthanides' contraction. In our r²SCAN tests against measured cells, insulators' volumes were typically 2% too large with Pr or Nd and 1 to 2% too small with Dy to Tm, against 0.5% too large with Y, La or Lu. Tm's empty 4f level may really lie below the conduction band, and narrow the gap.", "The gap in r²SCAN is typically 20 to 30% too narrow, by our tests."], "caution": "Some of these results are doubtful; see the notes after them.", "structure": {"cell": {"a": 8.095, "c": 19.461}, "sites": [["Li", "3a", 0, 0, 0], ["Li", "9e", 0.5, 0, 0], ["Tm", "3b", 0, 0, 0.5], ["Y", "9d", 0.5, 0, 0.5], ["Se", "6c", 0, 0, 0.2508], ["Se", "18h", 0.1649, 0.8351, 0.5835]], "relaxed_in": "r²SCAN", "before_relaxation": {"source": "a calculated one from the Alexandria database", "space_group": "R-3m", "cell": {"a": 8.118, "c": 19.502}, "sites": [["Li", "3a", 0, 0, 0], ["Li", "9e", 0.5, 0, 0], ["Tm", "3b", 0, 0, 0.5], ["Y", "9d", 0.5, 0, 0.5], ["Se", "6c", 0, 0, 0.2513], ["Se", "18h", 0.1651, 0.8349, 0.5841]]}}, "values": {"formation_energy_eV_per_atom": -1.96, "energy_above_hull_meV_per_atom": 1, "band_gap_eV": 1.99, "density_g_per_cm3": 4.94, "volume_Å3_per_atom": 23.01, "magnetic_order_without_4f_moments": "none", "dimensions_of_bonding": 3, "is_polar": false, "nearest_neighbours_Å": {"Li–Se": 2.83, "Tm–Se": 2.83, "Y–Se": 2.85}, "neighbours": {"Li1": "6 Se at 2.86 Å [LiSe₆ octahedron]", "Li2": "6 Se (4 at 2.83 and 2 at 2.84 Å) [LiSe₆ octahedron]", "Tm": "6 Se at 2.83 Å [TmSe₆ octahedron]", "Y": "6 Se (2 at 2.85 and 4 at 2.86 Å) [YSe₆ octahedron]", "Se1": "3 Li at 2.84 Å and 3 Y at 2.85 Å", "Se2": "1 Tm at 2.83 Å, 3 Li (2 at 2.83 and 1 at 2.86 Å) and 2 Y at 2.86 Å"}, "shortest_distances_of_other_pairs_Å": {"Li–Tm": 4.0, "Li–Y": 4.0}, "lowest_mixture_of_other_formulas": [{"formula": "LiYSe2", "space_group": "R-3m", "share_of_atoms": 0.75, "formation_energy_eV_per_atom": -1.961, "structure_is_from": "the Materials Project"}, {"formula": "LiTmSe2", "space_group": "R-3m", "share_of_atoms": 0.25, "formation_energy_eV_per_atom": -1.961, "structure_is_by_analogy": true}], "energy_above_that_mixture_meV_per_atom": 1}, "notes_on_the_results": {"notes": ["Through its 6 Se, Li1 shares edges with 6 Li and 6 Y, and corners with 6 Tm. Through its 6 Se, Li2 shares edges with 6 Li, 2 Tm and 4 Y, and corners with 6 Y. Through its 6 Se, Tm shares edges with 6 Li and 6 Y, and corners with 6 Li. Through its 6 Se, Y shares edges with 6 Li, 2 Tm and 4 Y, and corners with 6 Li.", "No moments survive from a start with parallel spins.", "Whether the band gap is direct is left open, since the calculated cell is nearly 4 copies of a smaller one, whose bands it folds together."]}, "run_times": {"relaxation_and_ground_state": ["The learned potential PET-OMat, first guess at the structure, which DFT may not use (16 atoms): 7 s on 4 vCPUs (AMD EPYC).", "Our DFT code, r²SCAN single point, 2 runs (16 atoms): 18 s (5×5×5 k-mesh) and 30 s (3×3×3 k-mesh, spin-polarised) on 4 vCPUs (Intel Xeon).", "Our DFT code, r²SCAN relaxation (16 atoms, 3×3×3 k-mesh, 6 steps): 17 s on 4 vCPUs (Intel Xeon).", "Our DFT code, r²SCAN single point with band energies (16 atoms, 3×3×3 k-mesh, bands at 42 k-points): 8 s on 16 vCPUs (AMD EPYC).", "Our DFT code, r²SCAN single point with band energies, 3 runs (16 atoms, 3×3×3 k-mesh): from 8 s (bands at 3 k-points) to 16 s (bands at 15 k-points) on 4 vCPUs (Intel Xeon), summing to 38 s.", "Together these used 9.5 vCPU-minutes."]}}